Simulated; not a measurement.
{"formula": "CsReF6", "space_group": "R-3", "property": "magnetic ordering temperature, exchange couplings and magnons", "method": {"name": "r²SCAN fit to collinear orders' energies, with a classical Monte Carlo", "program": "The DFT code and UppASD 6.0.2", "known_error": "On insulators in our tests, it came within a quarter of the measured ordering temperature for 8 of 17, and was mostly too high."}, "notes": ["Those differ slightly, which adds to the error of any difference between the runs, and can by itself fail a check.", "These values belong to the calculated collinear order, which may well not be the real one, and another order would have others.", "The couplings are from the energies of collinear orders, with the relaxed crystal held. 14 runs were made, in cells of up to 32 atoms. The k-meshes have 32 to 64 points. The order's distortion, which is averaged out of the structure, is left out of these runs too. It lowers the calculated order, so the model can understate that order's stability and its ordering temperature.", "The Curie–Weiss temperature is much rougher than an ordering temperature, and can have the wrong sign where couplings compete.", "With the same couplings, quantum spins S would have mean-field and Curie–Weiss temperatures (S + 1)/S times as large as these classical ones.", "The values leave out spin–orbit coupling.", "The remaining notes are on the crystal's structure and ground state.", "The magnetic orders were compared without spin–orbit coupling, which is strong on Re, and can change which is lowest.", "r²SCAN can choose the wrong magnetic order, or give one to a crystal that really has none."], "caution": "Some of these results are doubtful; see the notes after them.", "structure": {"cell": {"a": 7.857, "c": 8.057}, "sites": [["Cs", "3a", 0, 0, 0], ["Re", "3b", 0, 0, 0.5], ["F", "18f", 0.0501, 0.2146, 0.639]], "relaxed_in": "r²SCAN", "starting_structure": "a measured one from the Crystallography Open Database"}, "values": {"curie_temperature_K": null}, "ground_state": {"method": "r²SCAN", "program": "dft", "energy_above_hull_meV_per_atom": 0, "magnetic_order": "ferromagnetic", "kind_of_order_is_decided_in_this_method": false}, "notes_on_the_results": {"notes": ["The fit is too poor for any of the figures below to be given as a value. Such a misfit comes from couplings of more than two spins, from orbitals that are filled differently in different orders, or from longer couplings than could be fitted.", "They are fitted to E = −Σ J e·e over pairs of unit vectors, so a positive J favours parallel spins. There are 4 couplings, out to 8.1 Å, which take in those of longer bonds. Of the couplings, 2 are too small to tell from none, and taken as none. The fit misses the energies by 2.0 meV per spin, where those energies span 15 meV per spin. The spins are Re 2.0 μB, by the orders' net moments.", "The chief couplings in meV, each with the first atom's number of such neighbours: Re–Re +1.98 (6 at 5.27 Å), −1.85 (6 at 7.86 Å).", "All of one atom's couplings add up to: Re +0.80 meV.", "Cooled in UppASD, the model ends in a spiral or canted state, 3.4 meV per spin below this order. That gain is 89.6% of the cooled state's energy. In that state the Re–Re pairs at 5.27 Å that are parallel in this order have a mean cosine of +0.35, and the Re–Re pairs at 7.86 Å that are parallel in this order have a mean cosine of −0.31. The gain is under twice what the fit misses its own energies by, so it doesn't show which state is really lower.", "In a classical Monte Carlo (UppASD) the cooled state orders at 10 K, against 30 K in mean field. That state isn't the collinear order that was calculated. In two directions or three the order has next to no stiffness against a slow twist, since its couplings are weak there, or cancel. The Monte Carlo's figure then rests on what little holds the order together, and on the shape of the sample that was simulated, so it isn't given as a value. Whether and where the real crystal orders would also depend on quantum fluctuations and on the anisotropy, which is left out. The Curie–Weiss temperature is +3.1 K.", "The remaining notes are on the crystal's structure and ground state.", "The magnetic order is undecided, since the lowest states are too close to rank with confidence.", "A distortion to a lower symmetry strains the crystal by up to 2.9% and shifts atoms by up to 0.09 Å, which is averaged out in the structure that is given.", "Without a U, the gap in r²SCAN of a compound with moments on an open d shell can be several times too narrow."]}, "run_times": {"this_property": ["r²SCAN single point, 10 runs (spin-polarised): from 11 s (16 atoms, 64 k-points) to 25 s (32 atoms, 36 k-points) on 16 vCPUs (AMD EPYC), summing to 2.9 min.", "r²SCAN single point, 2 runs (16 atoms, 4×4×4 k-mesh, spin-polarised): 20 to 25 s each on 4 vCPUs (AMD EPYC).", "r²SCAN single point, 2 runs (32 atoms, 32 k-points, spin-polarised): 23 s each on 16 vCPUs (AMD EPYC).", "UppASD, classical Heisenberg Monte Carlo temperature scan with the model's ground state (1 spin and 6 couplings per cell, supercells of some thousands of spins): 46 s on 16 vCPUs (Intel Xeon).", "Together these used 73 vCPU-minutes."]}}